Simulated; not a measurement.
{"title": "Diffusion of Ru through TiC, by Ti vacancies", "series": ["Guests in TiC, on the Ti site", "Ru in conducting carbides, on a metal's site"], "method": "Plane-wave PAW DFT in our DFT code, in a neutral periodic cell of the ideal crystal, of fixed size, at 0 K, with no zero-point energy or spin–orbit coupling. The learned potentials PET-MAD-S 1.6 and PET-OMat-S 1.0 proposed starting structures, and give none of the values. r²SCAN relaxed them with quicker settings: a 2×2×2 k-mesh, a smearing of 0.2 eV, coarser grids, larger cores for a host's late metals, and plane waves that fade out around 390 eV. r²SCAN's energies are single points at those structures, on a 6×6×6 mesh (interpolated from a coarser one) with that cutoff at 450 eV and a search for lower electronic and magnetic states, and are extrapolated from a smearing of 0.1 eV to none. PBEsol, RPBE and optB86b-vdW gave single points on the coarse mesh, with spin only where r²SCAN has moments and with those structures stretched to each one's own lattice, and take r²SCAN's correction for the mesh. HSE06 did likewise at r²SCAN's lattice, for r²SCAN's lowest form and highest saddle alone, though a hybrid on so coarse a mesh is unreliable in a conductor.", "search": "As the barrier was high, each potential led a search of its own. In the one that is kept, the potential found 117 forms and tried 381 paths between them. Over both, r²SCAN made 86 relaxations, screened the saddles that could matter by single points, and made 52 climbing-image elastic bands, from bent starts. No saddle's vibrations were calculated. The search allows one vacancy, within 5.6 Å of the guest, and at most one host atom on a wrong site, so it leaves out clusters of vacancies. This is diffusion through the perfect lattice, while in a real film grain boundaries are often much faster.", "definitions": "The migration barrier is the highest saddle of the lowest path found on which the guest can travel without end, over the defect's lowest form. The pair has to travel as a whole, so the vacancy must also get round the guest, or leave it and come back. A binding energy is positive where the two attract. The activation energies are the highest saddle over the lone guest on its site, with and without the cost of making the vacancy, and hold at low temperature while few guests are paired. But where a vacancy costs less than the binding energy, most guests on these sites are paired in equilibrium, so the one with equilibrium vacancies counts from the pair, and equals the migration barrier. Clusters aren't allowed for. A guest that prefers another sort of site has to pay that difference too. A removed host atom goes to a reservoir at either of two limits. Each is where the host meets that pure element (hexagonal close-packed Ti; diamond) or, if that comes first, where the other element's vacancies cost nothing. Each method has its own limits, which are named as in r²SCAN. These are outer bounds, which ignore antisites, the host's other compounds and any that the guest would form. A relaxation volume is by how much the defect would swell a free crystal, and directions are on the conventional cell's three axes.", "known_errors": "Against measurements, the main method's activation energies with equilibrium vacancies, taken at a pure element's chemical potential or midway between the two and not at these records' narrower limits, were 51% off on average (2.25 eV, and at worst 101% too high, for Mo in MoSi₂) for 10 cases in TiC, ZrC, NbC, NiAl, MoSi₂, TiSi₂, CoSi₂ and TiN, and 9 were too high. That misses our mark for the values. The other functionals erred alike. The cell's size and the search's limits explain a part. The rest, which wasn't tested, is probably that real samples are off stoichiometry, and diffuse by clusters of defects or along boundaries. So diffusion in a real film may be many decades faster. The barrier wasn't checked apart from the other terms. In tests, a final mesh 1.6 times as dense moved 9 barriers by 0.01 eV on average (0.4% of their size, and 0.03 eV at most), and 21 vacancies' formation energies by 0.03 eV on average (1.4% of their size, and 0.13 eV at most). Cells of twice the size moved 14 barriers by 0.09 eV on average (3.0% of their size, and 0.39 eV at most), and 12 vacancies' formation energies by 0.07 eV on average (2.3% of their size, and 0.29 eV at most). VASP in our DFT code's place moved 7 barriers by 0.01 eV on average (0.3% of their size, and 0.02 eV at most), and 4 vacancies' formation energies by 0.01 eV on average (0.3% of their size, and 0.02 eV at most). The search can miss a lower path or form. Of 53 routes that a test searched again, twice as hard and with other potentials, 4 ended with a saddle or a resting form over 0.1 eV lower, and 2 with one that much higher, by up to 23% of the barrier. Binding energies are less sure in proportion. The denser mesh moved 7 of them by 0.03 eV on average (9% of their size, and 0.06 eV at most), and the larger cells moved 10 by 0.04 eV (10%, and 0.14 eV at most).", "doubts": ["Some of these results are doubtful; see the notes after them."], "host": {"name": "TiC", "structure": "rock salt", "space_group": "Fm-3m (225)", "r²SCAN lattice constants, Å": [4.328, 4.328, 4.328], "r²SCAN bulk modulus, GPa": 263, "supercell": "128 sites, at least 12.24 Å from their images", "formation energy, eV per atom": {"r²SCAN": -1.04, "PBEsol": -0.93, "RPBE": -0.88, "optB86b-vdW": -0.97}, "r²SCAN mean Bader charges, e": {"Ti": 1.79, "C": -1.79}, "r²SCAN chemical potentials, in eV from the pure elements'": {"Ti-rich (where C vacancies cost nothing)": {"Ti": -1.29, "C": -0.8}, "C-rich": {"Ti": -2.09, "C": 0.0}}}, "values": {"migration barrier, eV": {"r²SCAN": 5.16, "PBEsol": 5.46, "RPBE": 5.08, "optB86b-vdW": 5.08, "HSE06": 5.64}, "vacancy's formation energy, eV": {"against pure Ti": {"r²SCAN": 6.41, "PBEsol": 5.79, "RPBE": 5.31, "optB86b-vdW": 6.27}, "Ti-rich (where C vacancies cost nothing)": {"r²SCAN": 5.12, "PBEsol": 4.61, "RPBE": 4.05, "optB86b-vdW": 5.2}, "C-rich": {"r²SCAN": 4.32, "PBEsol": 3.94, "RPBE": 3.55, "optB86b-vdW": 4.34}}, "activation energy with equilibrium vacancies, eV": {"Ti-rich (where C vacancies cost nothing)": {"r²SCAN": 9.62, "PBEsol": 9.37, "RPBE": 8.45, "optB86b-vdW": 9.58}, "C-rich": {"r²SCAN": 8.82, "PBEsol": 8.7, "RPBE": 7.94, "optB86b-vdW": 8.72}}, "the lone vacancy": "It rebuilds itself, which gains 3.09 eV in r²SCAN with the quicker settings. Empty or shared sites: Ti, C, C. An atom of C lies off the sites, 1.49 Å from an atom of C. An atom of C lies off the sites, 1.49 Å from an atom of C.", "binding energy of the lowest pair, eV": {"r²SCAN": 0.66, "PBEsol": 0.7, "RPBE": 0.69, "optB86b-vdW": 0.7}, "activation energy at a fixed concentration of vacancies, eV": {"r²SCAN": 4.5, "PBEsol": 4.76, "RPBE": 4.39, "optB86b-vdW": 4.38}, "the path's highest hop that moves the guest": {"in which": "the guest moves 2.3 Å", "its top over the lowest pair, eV": {"r²SCAN": 5.05, "PBEsol": 5.35, "RPBE": 5.01, "optB86b-vdW": 4.87}}, "directions": "That barrier is for travel in all three dimensions.", "agreement": "r²SCAN, PBEsol, RPBE and optB86b-vdW put the migration barrier from 5.08 to 5.46 eV, a spread of 7% of r²SCAN's value."}, "rates": {"about": "Each is log₁₀ of a rate in s⁻¹, as ν exp(−E/kT) with that functional's energy. ν is 12 THz, the frequency in a sine-shaped well of the limiting hop's r²SCAN height, length and mass. That leaves out the entropy and the number of equivalent hops, which can add two or more decades, and an error of 0.1 eV is 0.75 decades at 400 °C.", "one pair's passages over the highest saddle": {"100 °C": {"r²SCAN": -56.6, "PBEsol": -60.6, "RPBE": -55.5, "optB86b-vdW": -55.5}, "400 °C": {"r²SCAN": -25.5, "PBEsol": -27.8, "RPBE": -25.0, "optB86b-vdW": -24.9}, "800 °C": {"r²SCAN": -11.2, "PBEsol": -12.6, "RPBE": -10.8, "optB86b-vdW": -10.8}}}, "the lowest form, in r²SCAN": {"form": "The guest is on a site of Ti, 0.17 Å from its centre. Empty or shared sites: C (2.3 Å from the guest), Ti (3.2 Å from the guest), C (5.0 Å from the guest). An atom of C (3.0 Å from the guest) lies off the sites, 1.48 Å from an atom of C. An atom of C (3.7 Å from the guest) lies off the sites, 1.49 Å from an atom of C.", "guest's nearest atoms' distances, Å": {"C": [2.04, 2.11, 2.14, 2.16, 2.25]}, "guest's Bader charge, e": 0.54, "guest's Bader volume, Å³": 14.9, "guest's moment, μB": 0.0, "relaxation volume, Å³": -2.6, "atoms around the guest (x y z from it, Å)": "C 0.00 0.06 2.04; C 0.00 -2.10 -0.16; C 2.13 0.07 -0.18; C -2.15 0.06 -0.16; C -0.06 2.21 -0.41; Ti 0.00 -2.09 2.00; Ti 2.16 0.07 2.01; Ti -2.17 0.05 2.02; C -0.55 2.30 -1.82; Ti -0.02 2.21 2.02; Ti 2.15 -2.08 -0.17; Ti -2.15 -2.09 -0.16; Ti 2.15 2.22 -0.16; Ti -2.22 2.22 -0.09; Ti 0.00 -2.21 -2.33; Ti -2.24 0.05 -2.31; Ti 2.25 0.05 -2.34"}, "the highest saddle, in r²SCAN": {"on a hop in which": "an atom of C moves 1.54 Å", "that atom's nearest atoms' distances, Å": {"C": [1.43, 1.45]}, "guest's nearest atoms' distances, Å": {"C": [1.94, 2.04, 2.11, 2.21, 2.33]}, "guest's Bader charge, e": 0.56, "guest's Bader volume, Å³": 15.4, "guest's moment, μB": 0.0, "relaxation volume, Å³": 4.6, "atoms around the guest (x y z from it, Å)": "C 0.05 1.93 0.15; C 0.04 -0.13 -2.04; C -2.11 -0.11 0.16; C 2.17 -0.21 0.34; C 0.03 -2.32 0.13; Ti 0.04 2.05 -2.06; Ti -2.13 2.01 0.19; Ti -2.13 -0.12 -2.03; Ti 2.20 -0.14 -2.04; Ti 2.21 2.05 0.19; Ti 0.01 -2.32 -2.05; Ti -2.11 -2.28 0.14; Ti -2.22 -0.09 2.32; C 2.74 -1.11 1.33; Ti 2.02 0.24 2.55; Ti 2.14 -2.48 -0.03; Ti 0.00 -2.38 2.26"}, "path": {"about": "Energies here are r²SCAN's with the quicker settings, over form A, which is the lowest with the final ones. These hops can be repeated without end, and each round advances the guest by 1.53 Å along [1 1 0] on average.", "forms": {"A": {"energy, eV": 0.0, "form": "The guest is on a site of Ti, 0.17 Å from its centre. Empty or shared sites: C (2.3 Å from the guest), Ti (3.2 Å from the guest), C (5.0 Å from the guest). An atom of C (3.0 Å from the guest) lies off the sites, 1.48 Å from an atom of C. An atom of C (3.7 Å from the guest) lies off the sites, 1.49 Å from an atom of C."}, "B": {"energy, eV": 0.93, "form": "The guest is on a site of Ti, 0.22 Å from its centre. Empty or shared sites: C (2.4 Å from the guest), Ti (3.1 Å from the guest). An atom of C (4.0 Å from the guest) lies off the sites, 1.49 Å from an atom of C."}, "C": {"energy, eV": 4.25, "form": "The guest lies off the sites, 0.87 Å from the nearest. Empty or shared sites: Ti (0.9 Å from the guest), C (1.6 Å from the guest), Ti (2.2 Å from the guest). An atom of C (2.0 Å from the guest) lies off the sites, 1.53 Å from an atom of C."}, "D": {"energy, eV": 3.53, "form": "The guest is on a site of Ti, 0.52 Å from its centre. Empty or shared sites: C (2.5 Å from the guest), Ti (3.1 Å from the guest). An atom of C (2.0 Å from the guest) lies off the sites, 1.5 Å from an atom of C."}, "E": {"energy, eV": 3.13, "form": "The guest is on a site of Ti, 0.16 Å from its centre. Empty site: Ti (2.9 Å from the guest)."}, "F": {"energy, eV": 4.38, "form": "The guest is on a site of Ti, 0.26 Å from its centre. Empty or shared sites: C (2.3 Å from the guest), Ti (3.1 Å from the guest). An atom of C (2.3 Å from the guest) lies off the sites, 1.44 Å from an atom of C."}, "G": {"energy, eV": 4.67, "form": "The guest is on a site of Ti, 0.15 Å from its centre. Empty or shared sites: C (2.3 Å from the guest), Ti (3.1 Å from the guest), Ti (3.2 Å from the guest). An atom of Ti (2.9 Å from the guest) lies off the sites, 1.91 Å from an atom of C. An atom of C (3.4 Å from the guest) lies off the sites, 1.51 Å from an atom of C."}, "H": {"energy, eV": 0.96, "form": "The guest is on a site of Ti, 0.14 Å from its centre. Empty or shared sites: C (2.3 Å from the guest), Ti (3.2 Å from the guest). An atom of C (3.3 Å from the guest) lies off the sites, 1.47 Å from an atom of C."}, "I": {"energy, eV": 1.42, "form": "The guest is on a site of Ti, 0.22 Å from its centre. Empty or shared sites: C (2.3 Å from the guest), Ti (3.3 Å from the guest). An atom of C (2.9 Å from the guest) lies off the sites, 1.34 Å from an atom of C."}, "J": {"energy, eV": 1.35, "form": "The guest is on a site of Ti, 0.22 Å from its centre. Empty or shared sites: C (2.4 Å from the guest), Ti (3.1 Å from the guest). An atom of C (3.8 Å from the guest) lies off the sites, 1.34 Å from an atom of C."}}, "hops": [{"from": "A", "to": "B", "in which": "an atom of C moves 1.93 Å", "top, eV": 1.98}, {"from": "B", "to": "C", "in which": "the guest moves 2.3 Å", "top, eV": 5.05}, {"from": "C", "to": "D", "in which": "an atom of C moves 1.51 Å and the guest moves 1.0 Å", "top, eV": 4.83}, {"from": "D", "to": "E", "in which": "an atom of C moves 1.85 Å", "top, eV": 4.88}, {"from": "E", "to": "D", "in which": "an atom of C moves 1.85 Å", "top, eV": 4.88}, {"from": "D", "to": "F", "in which": "an atom of C moves 0.65 Å", "top, eV": 4.39}, {"from": "F", "to": "G", "in which": "an atom of C moves 1.54 Å", "top, eV": 5.19}, {"from": "G", "to": "H", "in which": "an atom of Ti moves 2.3 Å", "top, eV": 4.91}, {"from": "H", "to": "I", "in which": "an atom of C moves 0.64 Å", "top, eV": 1.46}, {"from": "I", "to": "J", "in which": "an atom of C moves 1.53 Å", "top, eV": 3.73}, {"from": "J", "to": "B", "in which": "an atom of C moves 0.63 Å", "top, eV": 1.45}, {"from": "B", "to": "A", "in which": "an atom of C moves 1.93 Å", "top, eV": 1.98}]}, "notes_on_the_results": {"doubts": ["A host atom's hop limits the path, and atoms can take wrong sites well under its top. Cycles with two host atoms on wrong sites weren't tried, so the barrier is an upper bound."]}, "run_times": ["r²SCAN relaxation of the perfect supercell, in our DFT code (128 atoms): 61 s on 16 vCPUs (AMD EPYC).", "r²SCAN single points at the full cutoff, on the fine mesh with a search for lower electronic states, and on the coarse mesh, in our DFT code, 7 runs (127 to 128 atoms): 269 to 2,561 s each on 32 vCPUs (AMD EPYC, Intel Xeon).", "single points in PBEsol, RPBE, optB86b-vdW, in our DFT code, 4 runs (127 to 128 atoms): 100 to 1,080 s each on 8 vCPUs (AMD EPYC).", "relaxations of a reference crystal or molecule in each functional, in our DFT code, 8 runs (2 to 8 atoms): 5 to 13 s each on 8 vCPUs (AMD EPYC).", "a search for forms and paths with the learned potential PET-OMat-S 1.0, which only proposes structures (127 atoms): 4,509 s on 8 vCPUs (AMD EPYC).", "a stretch of the search for the lowest path, which is many r²SCAN relaxations and elastic bands, in our DFT code, 9 runs (127 atoms): 645 to 3,109 s each on 16 vCPUs (AMD EPYC).", "a search for forms and paths with the learned potential PET-MAD-S 1.6, which only proposes structures (127 atoms): 10,228 s on 8 vCPUs (AMD EPYC).", "single points in HSE06, in our DFT code (127 atoms): 48 s on one H100.", "a search for single sites' forms with the learned potential PET-OMat-S 1.0, which only proposes structures, 2 runs (127 to 128 atoms): 91 to 456 s each on 4 vCPUs (AMD EPYC).", "r²SCAN relaxations of one site, in our DFT code, 2 runs (127 to 128 atoms): 270 to 619 s each on 8 vCPUs (AMD EPYC)."]}